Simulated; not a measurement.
{"formula": "CsN3O4", "space_group": "Pca2_1", "property": "refractive index and optical absorption", "method": {"name": "r²SCAN by independent particles, moved to HSE06's gap, without excitons, local fields, phonons or spin–orbit coupling", "program": "dft", "known_error": "In our tests on 54 crystals with direct gaps over 1.2 eV, it missed the refractive index measured below the gap by 3% on average, while Abbe numbers were about a quarter too high, and absorption near the edge was often only half the measured."}, "notes": ["Local fields, which are strong in a molecule or a molecular ion, would lower the index most along its bonds, and can halve the birefringence.", "The remaining notes are on the crystal's structure and ground state.", "The gap in r²SCAN is typically 20 to 30% too narrow, by our tests."], "values": {"refractive_index_at_long_wavelengths": 1.67, "electronic_permittivity": 2.78, "refractive_index_at_589_nm": 1.71, "refractive_index_at_589_nm_by_polarisation": {"along a": 1.73, "along b": 1.64, "along c": 1.75}, "birefringence_at_long_wavelengths": 0.093, "birefringence_at_589_nm": 0.113, "abbe_number": 24, "onset_of_direct_absorption_at_1_per_μm_eV": 4.6, "onset_above_band_gap_eV": 0.0, "onset_of_direct_absorption_at_10_per_μm_eV": 4.63, "direct_absorption_at_589_nm_per_μm": 0, "efficiency_of_an_ideal_solar_cell_0.5_μm_thick_by_direct_absorption_percent": 0.0}, "structure": {"cell": {"a": 14.88, "b": 7.783, "c": 9.088}, "sites": [["Cs", "4a", 0.0396, 0.0737, 0], ["Cs", "4a", 0.1555, 0.4274, 0.4021], ["N", "4a", 0.0616, 0.6581, 0.9045], ["N", "4a", 0.089, 0.5894, 0.774], ["N", "4a", 0.1089, 0.604, 0.0256], ["N", "4a", 0.1993, 0.0715, 0.6844], ["N", "4a", 0.199, 0.9392, 0.3413], ["N", "4a", 0.2138, 0.9566, 0.7959], ["O", "4a", 0.0327, 0.609, 0.6741], ["O", "4a", 0.1022, 0.7022, 0.1317], ["O", "4a", 0.1184, 0.1093, 0.671], ["O", "4a", 0.1377, 0.0394, 0.309], ["O", "4a", 0.1475, 0.4643, 0.0322], ["O", "4a", 0.1631, 0.525, 0.7527], ["O", "4a", 0.1883, 0.8188, 0.4278], ["O", "4a", 0.2428, 0.1269, 0.1005]], "relaxed_in": "r²SCAN", "starting_structure": "a measured one from the Crystallography Open Database"}, "ground_state": {"method": "r²SCAN", "program": "dft", "energy_above_hull_meV_per_atom": 248, "magnetic_order": "none"}, "notes_on_the_results": {"notes": ["Every transition is moved up by 1.22 eV, which makes the least direct gap 4.60 eV, as in HSE06. That is also its band gap.", "The transition across r²SCAN's least direct gap, at Γ, is weak: its Kane energy 2|p|²/m is 0.07 eV, as a mean over polarisations (0.01 along a, 0.04 along b and 0.17 along c). Several states lie at each end, and the Kane energy is summed over those at one end. The first transition at that point whose mean Kane energy is 1 eV or more lies 0.13 eV higher. But absorption is strong just above that gap, so the transition across the least direct gap doesn't describe the edge.", "The polarisations' onsets lie close together: their spread, from where one reaches 1 per μm to where all do, is 0.04 eV.", "Up to 12 eV, the mean ε₂, smoothed by 0.1 eV, has 5 peaks, of which the lowest in energy and the most prominent are 3.1 at 4.8 eV, 3.1 at 5.3 eV, 3.6 at 6.0 eV and 2.0 at 7.8 eV.", "The onsets share the error of HSE06's gap. In our tests on crystals other than halides to which it gave 4 to 6 eV, HSE06 missed 14 measured band gaps by 0.4 eV on average, nearly always too narrow, and 28 edges of absorption by as much, either way."]}, "run_times": {"this_property": ["HSE06 single point with band energies (64 atoms, 4 k-points, bands at 6 k-points): 57 s on 32 vCPUs (AMD EPYC).", "r²SCAN single point with independent-particle optics (64 atoms, 18 k-points, 404 bands, k·p interpolation between the k-points): 74 s on 16 vCPUs (AMD EPYC).", "r²SCAN single point with independent-particle optics (64 atoms, 18 k-points, 1 k-point for the optics, 106 empty bands): 62 s on 16 vCPUs (AMD EPYC).", "Together these used 67 vCPU-minutes."]}}